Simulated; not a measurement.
{"formula": "V12ZnGa3", "space_group": "Pmmm", "property": "magnetic ground state among collinear orders", "method": {"name": "r²SCAN", "program": "dft", "known_error": "On metals of V to Ni other than oxides and halides in our tests, it told rightly whether a magnet has a net moment or is an antiferromagnet in 82 of 96, made strong magnets' net moments 14% too large on average, and gave moments to 13 of 22 that have no magnetic order. Its competing phases and elements may have used any of our builds. Put on one zero, their energies agreed within 0.13 meV per atom in nine of ten, but about one magnetic run in fifty ended in another state."}, "notes": ["The moments are spins alone, and a site's is that within a sphere whose radius is about 0.4 of its atom's shortest bond.", "A label such as V1 counts that element's sites, in the structure's order.", "Moments that are too large can reverse the polarisation's sign, as they do in iron.", "In our tests r²SCAN made most magnetic metals' net moments too large, a few by over half. A weak moment can be several times too large, and even a large one may not be real."], "caution": "Some of these results are doubtful; see the notes after them.", "structure": {"cell": {"a": 4.77, "b": 4.747, "c": 9.516}, "sites": [["V", "2m", 0, 0.2505, 0], ["V", "2n", 0, 0.2504, 0.5], ["V", "2s", 0.5, 0, 0.1233], ["V", "2s", 0.5, 0, 0.3731], ["V", "4x", 0.2507, 0.5, 0.2507], ["Zn", "1f", 0.5, 0.5, 0], ["Ga", "1h", 0.5, 0.5, 0.5], ["Ga", "2q", 0, 0, 0.2505]], "relaxed_in": "r²SCAN", "starting_structure": "a calculated one from the Alexandria database"}, "values": {"magnetic_order": "ferromagnetic", "kind_of_order_is_decided_in_this_method": true, "net_moment_μB_per_formula_unit": 7.76, "magnetisation_T": 0.42, "site_moments_μB": {"V1": 0.54, "V2": 0.24, "V3": 0.56, "V4": 0.39, "V5": 0.57}, "spin_polarisation_at_fermi_level_percent": -36, "list_of_orders": [{"order": "parallel spins", "energy_meV_per_magnetic_atom": 0}, {"order": "no moments", "energy_meV_per_magnetic_atom": 20}]}, "ground_state": {"method": "r²SCAN", "program": "dft", "energy_above_hull_meV_per_atom": 49}, "notes_on_the_results": {"notes": ["By their coarse meshes of k-points, the list's energies can be several meV off.", "The polarisation is averaged over about 0.1 eV, and is negative since it favours the minority spin.", "This is the lowest state found from 13 collinear starts. The list's distances and energies, per magnetic atom, are from rougher runs with fewer k-points, on the structure relaxed from parallel spins. With the two compared states relaxed and with the full k-points, the best other state lies 18.6 meV per magnetic atom higher. The atoms that count as magnetic here are 5/6 of the V."]}}